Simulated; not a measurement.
{"formula": "Al2SnOCl6", "space_group": "P2_1/c", "property": "relaxed structure and formation energy", "method": {"name": "r²SCAN+rVV10", "program": "dft", "known_error": "On crystals of molecules or chains in our tests, it missed measured formation enthalpies by 0.07 eV per atom and volumes by 3% on average. Its competing phases and elements may have used any of our builds. Put on one zero, their energies agreed within 0.13 meV per atom in nine of ten, but about one magnetic run in fifty ended in another state."}, "notes": ["A learned potential took the relaxation's first steps, and DFT finished it. No distortion of lower symmetry was looked for, except any that an order of spins or orbitals brings, so the crystal may be unstable against one.", "The values with spin–orbit coupling rest on a further run, with no atom moved. All the others leave it out.", "The hull is built from a list of measured and predicted phases of these elements, in the same method. Most of those were relaxed by a learned potential and then loosely by DFT, which in a few left the potential's cell as it was.", "A label such as Al1 counts that element's sites, in the structure's order.", "Our list of phases has no other structure of this formula, so none was compared.", "The gap of a halide in r²SCAN+rVV10 is typically 25 to 35% too narrow, by our tests.", "With spin–orbit coupling a gap in r²SCAN+rVV10 is usually too narrow, so it needn't be nearer the real one than the gap without."], "caution": "Some of these results are doubtful; see the notes after them.", "values": {"formation_energy_eV_per_atom": -1.905, "energy_above_hull_meV_per_atom": 12, "cohesive_energy_eV_per_atom": 4.07, "band_gap_eV": 4.33, "gap_is_direct": false, "least_direct_gap_eV": 4.38, "density_g_per_cm3": 2.58, "volume_Å3_per_atom": 25.87, "magnetic_order": "none", "formation_energy_with_spin_orbit_eV_per_atom": -1.902, "band_gap_with_spin_orbit_eV": 4.23, "least_direct_gap_with_spin_orbit_eV": 4.28, "dimensions_of_bonding": 1, "is_polar": false, "nearest_neighbours_Å": {"Al–O": 1.76, "Al–Cl": 2.11, "Sn–Cl": 2.62}, "neighbours": {"Al1": "2 O at 1.79 and 1.80 Å (86° apart) and 2 Cl at 2.11 and 2.13 Å [AlO₂Cl₂, with angles of 86 to 120°]", "Al2": "1 O at 1.76 Å and 3 Cl (1 at 2.12, 1 at 2.13 and 1 at 2.17 Å) [AlOCl₃ tetrahedron, angles 105 to 118°]", "Sn": "6 Cl at 2.62 to 3.27 Å [1 more Cl at 3.49 Å]", "O": "3 Al (1 at 1.76, 1 at 1.79 and 1 at 1.80 Å)", "Cl1": "2 Sn at 2.62 and 2.63 Å (99° apart)", "Cl2, Cl4 and Cl6": "1 Al at 2.12 to 2.13 Å and 1 Sn at 3.09 to 3.27 Å (Al–Cl–Sn 88 to 111°)", "Cl3": "1 Al at 2.11 Å", "Cl5": "1 Al at 2.17 Å and 1 Sn at 2.82 Å (Al–Cl–Sn 96°)"}, "shortest_distances_of_other_pairs_Å": {"Al–Al": 2.63, "Al–Sn": 3.74, "Sn–Sn": 3.99}, "lowest_mixture_of_other_formulas": [{"formula": "AlCl3", "space_group": "C2/m", "share_of_atoms": 0.533, "formation_energy_eV_per_atom": -1.856, "structure_is_from": "the Materials Project"}, {"formula": "SnCl2", "space_group": "Pnma", "share_of_atoms": 0.3, "formation_energy_eV_per_atom": -1.218, "structure_is_from": "the Materials Project"}, {"formula": "Al2O3", "space_group": "R-3c", "share_of_atoms": 0.167, "formation_energy_eV_per_atom": -3.369, "structure_is_from": "the Materials Project"}], "energy_above_that_mixture_meV_per_atom": 12}, "measured": ["Measured at an unlisted temperature: a = 9.423 Å, b = 12.258 Å, c = 12.600 Å and β = 131.58° (Assoud and Meyer, Zeitschrift für anorganische und allgemeine Chemie 627, 921, 2001; COD 1534663). The relaxed volume is 5.0% smaller. In the measured cell, the relaxed fractional coordinates put every atom within 0.25 Å of its measured place.", "Measured: volume 27.21 Å³/atom (diffraction)."], "structure": {"cell": {"a": 9.337, "b": 12.003, "c": 12.432, "beta": 132.04}, "sites": [["Al", "4e", 0.0511, 0.0112, 0.1272], ["Al", "4e", 0.3649, 0.6163, 0.6313], ["Sn", "4e", 0.2279, 0.5219, 0.0191], ["O", "4e", 0.1415, 0.558, 0.5551], ["Cl", "4e", 0.0047, 0.1396, 0.4747], ["Cl", "4e", 0.0608, 0.0908, 0.8037], ["Cl", "4e", 0.2545, 0.1257, 0.2907], ["Cl", "4e", 0.3016, 0.7246, 0.47], ["Cl", "4e", 0.4398, 0.5161, 0.3192], ["Cl", "4e", 0.4953, 0.6869, 0.8358]], "relaxed_in": "r²SCAN+rVV10", "before_relaxation": {"source": "a measured one from the Crystallography Open Database", "space_group": "P2_1/c", "cell": {"a": 9.423, "b": 12.258, "c": 12.6, "beta": 131.58}, "sites": [["Al", "4e", 0.045, 0.0077, 0.1236], ["Al", "4e", 0.3678, 0.6098, 0.6387], ["Sn", "4e", 0.2218, 0.525, 0.0151], ["O", "4e", 0.1446, 0.5528, 0.5555], ["Cl", "4e", 0.0119, 0.1358, 0.4788], ["Cl", "4e", 0.0567, 0.0988, 0.8075], ["Cl", "4e", 0.2304, 0.1233, 0.2823], ["Cl", "4e", 0.3272, 0.7227, 0.4951], ["Cl", "4e", 0.4379, 0.519, 0.3114], ["Cl", "4e", 0.4815, 0.6715, 0.8388]]}}, "notes_on_the_results": {"notes": ["Through its 2 O and 2 Cl, Al1 shares an edge with 1 Al, and corners with 2 Al (Al–O–Al 129 to 134°) and 1 Sn. Through its 1 O and 3 Cl, Al2 shares an edge with 1 Sn, and corners with 2 Al (Al–O–Al 129 to 134°) and 1 Sn. Through its 6 Cl, Sn shares edges with 1 Al and 1 Sn, and corners with 2 Al.", "The strongest bonds, judged by their lengths, form chains, and the shortest contact between those is Sn–Cl at 3.09 Å.", "The formation energy is relative to fcc Al, grey Sn, O₂ molecules and Cl₂ molecules.", "No moments survive from a start with parallel spins.", "The band gap is indirect, from a point near k = (0.25, 0, −0.05) to the zone-boundary point k = (0, 0.5, 0.5). The least direct gap lies at the zone-boundary point k = (0, 0.5, 0.5). Here k is in the reciprocal axes of the conventional cell.", "Its band edges weren't searched for again with spin–orbit coupling, so its gap with that may be too wide."]}, "run_times": {"relaxation_and_ground_state": ["The learned potential PET-MAD, first guess at the structure, which DFT may not use (40 atoms): 17 s on 4 vCPUs (AMD EPYC).", "r²SCAN+rVV10 single point, 2 runs (40 atoms, 8 k-points): 14 s and 16 s (spin-polarised) on 16 vCPUs (AMD EPYC).", "r²SCAN+rVV10 relaxation, 2 runs (40 atoms): 22 s (36 k-points, 2 steps) and 30 s (8 k-points, 9 steps) on 16 vCPUs (AMD EPYC).", "r²SCAN+rVV10 single point with band energies, 3 runs (40 atoms, 8 k-points): from 18 s (bands at 11 k-points) to 32 s (bands at 33 k-points) on 16 vCPUs (AMD EPYC), summing to 81 s.", "r²SCAN+rVV10+SOC single point with band energies (40 atoms, 8 k-points, bands at 13 k-points): 51 s on 16 vCPUs (AMD EPYC).", "Together these used 58 vCPU-minutes."]}}